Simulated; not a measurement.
{"subject": "A step of wet etching: the Si–H bond of Si(SiH₃)₃–H, attacked in water by water, with 6 further water molecules", "context": "The cluster is a free molecule that stands for one site of silicon, with no lattice to hold it. The etchant is met in rinses and every aqueous bath. Clusters and etchants are crossed systematically, so this needn't be a workable etch, and one step's rate isn't a film's etch rate.", "cluster_smiles": "[SiH3][Si:1]([SiH3])([SiH3])[H:2]", "etchant_smiles": "[OH2:3]", "numbered_atoms": "1 is the centre, 2 leaves it, and 3 or an atom like it attacks. Protons on N, O, S and halogens are free to move, so the names are of the starting forms.", "total_charge": 0, "method": {"search": "A learned potential (OrbMol-v2), with a correction for the solvent that we fitted to DFT, searched at random for the complexes, intermediates and saddles, with protons passing directly or by way of the other molecules. It kept only paths on which the named etchant breaks the named bond, though a water may bind the centre too, and which leave the cluster's other bonds whole. So an attack by another of the molecules, on another bond or on a capping group may be faster. Most of that search ran on a quicker network that we taught to copy the potential, which then refined the lowest. All structures are closed shells, so no path by way of radicals, or of the solid's own electrons and holes, was searched.", "structures_and_vibrations": "B3LYP-D4 in PySCF, in a C-PCM continuum of water with SMD's radii (but at least 2 Å for metals), then converged the lowest candidates, followed each saddle downhill to both its ends by relaxations in short steps, and gave the vibrations, by differences of its forces. Its basis is def2-SVP on H to F, and def2-TZVP on heavier atoms without the main groups' f functions, with diffuse functions on N, chalcogens and halogens. Every structure, vibration and energy here is from DFT or beyond. ", "energies": "Final energies are single points by PySCF, in the def2-TZVPD basis with density fitting, in SMD's continuum of water at 25 °C, with SMD18's radii for Br and I and at least 2 Å for each metal. Elements past Kr have def2's scalar-relativistic core potentials, and there is no other relativity, no spin–orbit coupling and no counterpoise correction. The second continuum is C-PCM, with 1.2 times the van der Waals radii (1.32 Å for H, and at least 2.4 Å for metals) and no surface tensions. The values in a vacuum are on the same structures. There most ions with two or more negative charges don't bind their last electrons, which only the basis holds in. CCSD(T) is a composite estimate of its basis limit in a vacuum, with ωB97M-V's solvation energy added: Hartree–Fock in quadruple zeta, MP2's correlation extrapolated from triple and quadruple zeta (both by PySCF), and Psi4's DLPNO-CCSD(T) less its local MP2 in triple zeta, with its normal cut-offs, but for a tight one on pairs and looser ones on triples. The bases are jun-cc-pV(n+d)Z for H, B to F and Al to Cl, cc-pwCVnZ for the d block, and aug-cc-pwCVnZ less its highest diffuse shell for the heavier p block, with core potentials from Cu on. The d block's outer cores and the heavier p block's d shells are correlated, and other cores are frozen. On 14 small reactions of ours, the local approximation was 0.014 eV (0.6% of their mean size) from canonical CCSD(T) on average, and at most 0.04 eV (3%), and bound every complex a little too weakly.", "charges_and_bond_orders": "Charges, Wiberg's bond orders (both in intrinsic atomic orbitals) and frontier levels are ωB97M-V's in SMD. Atoms are numbered by their lines in that point's own structure, and angles are in degrees.", "free_energies": "A free energy adds to each method's energy the zero-point and thermal terms of a rigid rotor and harmonic oscillator, with Grimme's free-rotor entropy for soft modes, at 1 mol/L. Each state is the lowest arrangement that was found for it, with no symmetry number or entropy of conformers, so values are for one bond. Changes of conformer and of hydrogen bonds, the moves of protons away from an intermediate's centre or within the reactants' and products' complexes, and a metal's uptake of water are all taken to be fast.", "barriers_and_rates": "The barrier is the largest rise in free energy along the path, from the separate reactants, their complex, or any intermediate that is reached before that rise's top. B3LYP-D4, with estimated thermal terms, judges which minima off the path are so reached. But where such a minimum seemed deep enough to raise the barrier, and its way in lay within about 30 kJ/mol of that top, ωB97M-V at 25 °C settles it for all methods. Every method's barrier is along the path that is lowest by ωB97M-V, which needn't be its own lowest. Rates are Eyring's, with no tunnelling or recrossing. The continuum is that of pure water at 25 °C at every temperature, which is a rough stand-in for a hot or concentrated bath, and its own entropy is counted in the energy. Bringing molecules together costs a gas's entropy here, so a barrier from the separate reactants probably grows too fast with temperature, by roughly 15 kJ/mol in 100 K, and these rates give no reliable activation energy."}, "known_errors": "These calculations missed their check against measurements, in every method. On 31 measured rates of molecules in water, ωB97M-V's barriers are 13 kJ/mol (17%) off on average, which is over a hundredfold in rate. It orders 49 of 53 clearly different pairs of molecules' rates rightly, but its differences are about as far off as the measured ones are large. Against 19 etch rates of Si, Ge and their compounds, each taken as one site's barrier, it's 27 kJ/mol (30%) off, and orders only 16 of 21 clear pairs rightly, so it doesn't predict selectivities. Its 22 activation energies are 30 kJ/mol (51%) too low on average. No molecule tested an oxidation, fluoride's attack on Si, or any bond of Si or Ge but Si–O, and nothing tested HfO₂, ZrO₂, a low-k film or any III–V compound but AlN. For Si–Si and Si–H bonds, ωB97M-V's barriers are 4 kJ/mol (5%) off on average against five etch rates of silicon, in baths with no oxidant. In our own tests, three new searches in place of the one, with an earlier and less thorough way of following them up, moved 102 barriers by 4 kJ/mol (6%) on average, 13 of them by over 10, and by at most 26. Converging and vibrating the structures again in a triple-zeta basis on every atom moved 21 smaller cases' barriers by 1.2 kJ/mol (1.4%) on average, and by at most 4. The forces leave out the grid's response. Adding it, on a finer grid, moved 34 structures' free energies by 0.3 kJ/mol on average (0.4% of a typical barrier), and by at most 3.", "separate_reactants": {"about": "The zero of every level is the cluster alone at 1 mol/L, and the etchant together with its waters at 7.9 mol/L, which is pure water's 55.3 shared among such clusters, each in the continuum.", "cluster": {"centre": "Si2", "centre's_charge": -0.0, "centre's_neighbours": [{"atoms": "Si2–H8", "group": "H, which leaves", "length_ang": 1.491, "bond_order": 0.96, "charge": -0.09}, {"atoms": "Si2–Si1", "group": "SiH₃", "length_ang": 2.346, "bond_order": 1.0, "charge": 0.41, "angle_from_the_leaving_atom": 109}, {"atoms": "Si2–Si3", "group": "SiH₃", "length_ang": 2.346, "bond_order": 1.0, "charge": 0.41, "angle_from_the_leaving_atom": 109}, {"atoms": "Si2–Si4", "group": "SiH₃", "length_ang": 2.346, "bond_order": 1.0, "charge": 0.41, "angle_from_the_leaving_atom": 109}], "highest_filled_eV": -9.767, "lowest_empty_eV": 1.078}, "etchant_with_its_waters": {"molecules": "7 H₂O", "highest_filled_eV": -11.264}}, "mechanism": "direct: no adduct of the new group was found to lie on the path", "lowest_path_found": [{"point": "the reactants' complex", "molecules": "Si₄H₁₀ + 7 H₂O", "free_energy_at_25_C_kJ_per_mol": {"ωB97M-V": 19.9, "PBE0-D3(BJ)": 18.4, "r²SCAN-D4": 21.7, "LC-ωPBE-D3(BJ)": 15.7, "ωB97M-V in C-PCM": 29.4}, "energy_without_thermal_terms_by_ωB97M-V_kJ_per_mol": -25.5, "centre": "Si2", "centre's_charge": -0.01, "centre's_neighbours": [{"atoms": "Si2–H5", "group": "H, which leaves", "length_ang": 1.484, "bond_order": 0.96, "charge": -0.09}, {"atoms": "Si2–Si1", "group": "SiH₃", "length_ang": 2.346, "bond_order": 1.0, "charge": 0.41, "angle_from_the_leaving_atom": 110}, {"atoms": "Si2–Si3", "group": "SiH₃", "length_ang": 2.346, "bond_order": 1.0, "charge": 0.4, "angle_from_the_leaving_atom": 110}, {"atoms": "Si2–Si4", "group": "SiH₃", "length_ang": 2.345, "bond_order": 1.0, "charge": 0.41, "angle_from_the_leaving_atom": 110}], "imaginary_modes_counted_as_real_per_cm": ["15i"]}, {"point": "saddle 1", "what": "Between the two ends of its descents, Si2–O10 forms, Si2–H5 breaks, H23 moves from O6 to O12, H29 moves from O9 to H5, H30 moves from O10 to O6 and H34 moves from O12 to O9.", "unstable_mode_per_cm": "631i", "that_mode_mostly_changes": ["O12–H34", "O9–H34", "H5–H29"], "free_energy_at_25_C_kJ_per_mol": {"ωB97M-V": 141.6, "PBE0-D3(BJ)": 134.0, "r²SCAN-D4": 127.9, "LC-ωPBE-D3(BJ)": 138.5, "ωB97M-V in C-PCM": 155.6}, "energy_without_thermal_terms_by_ωB97M-V_kJ_per_mol": 101.5, "centre": "Si2", "centre's_charge": 0.34, "centre's_neighbours": [{"atoms": "Si2–H5", "group": "H, which leaves", "length_ang": 1.829, "bond_order": 0.44, "charge": -0.35}, {"atoms": "Si2–Si1", "group": "SiH₃", "length_ang": 2.352, "bond_order": 0.95, "charge": 0.36, "angle_from_the_leaving_atom": 81}, {"atoms": "Si2–Si3", "group": "SiH₃", "length_ang": 2.343, "bond_order": 0.96, "charge": 0.37, "angle_from_the_leaving_atom": 83}, {"atoms": "Si2–Si4", "group": "SiH₃", "length_ang": 2.358, "bond_order": 0.95, "charge": 0.34, "angle_from_the_leaving_atom": 80}, {"atoms": "Si2–O10", "group": "OH", "length_ang": 1.788, "bond_order": 0.48, "charge": -0.9, "hydrogen_bonds_accepted": 2, "angle_from_the_leaving_atom": 171}], "other_changing_bonds": [{"atoms": "H5–H29", "length_ang": 1.366, "bond_order": 0.16}, {"atoms": "O6–H23", "length_ang": 1.625, "bond_order": 0.15}, {"atoms": "O9–H29", "length_ang": 1.037, "bond_order": 0.66}, {"atoms": "O9–H34", "length_ang": 1.18, "bond_order": 0.45}, {"atoms": "O12–H34", "length_ang": 1.248, "bond_order": 0.39}]}, {"point": "the products' complex", "molecules": "Si₄H₁₀O + H₂ + 6 H₂O", "free_energy_at_25_C_kJ_per_mol": {"ωB97M-V": -14.7, "PBE0-D3(BJ)": -11.8, "r²SCAN-D4": -20.3, "LC-ωPBE-D3(BJ)": -14.7, "ωB97M-V in C-PCM": -13.6}, "energy_without_thermal_terms_by_ωB97M-V_kJ_per_mol": -40.4, "centre": "Si2", "centre's_charge": 0.49, "centre's_neighbours": [{"atoms": "Si2–H5", "group": "H₂, which leaves", "length_ang": 5.026, "bond_order": 0, "charge": 0.01}, {"atoms": "Si2–Si1", "group": "SiH₃", "length_ang": 2.354, "bond_order": 0.96, "charge": 0.36}, {"atoms": "Si2–Si3", "group": "SiH₃", "length_ang": 2.354, "bond_order": 0.96, "charge": 0.37}, {"atoms": "Si2–Si4", "group": "SiH₃", "length_ang": 2.348, "bond_order": 0.98, "charge": 0.38}, {"atoms": "Si2–O10", "group": "OH", "length_ang": 1.679, "bond_order": 0.73, "charge": -0.86, "hydrogen_bonds_accepted": 2}], "imaginary_modes_counted_as_real_per_cm": ["46i"]}], "barrier": {"at_25_C_kJ_per_mol": {"ωB97M-V": 141.6, "PBE0-D3(BJ)": 134.0, "r²SCAN-D4": 127.9, "LC-ωPBE-D3(BJ)": 138.5, "ωB97M-V in C-PCM": 155.6}, "range_over_the_methods_kJ_per_mol": 27.7, "that_range_as_percent_of_ωB97M-V's_barrier": 20, "by_ωB97M-V_it_runs": "from the separate reactants to saddle 1", "its_parts_by_ωB97M-V_kJ_per_mol": {"energy_in_a_vacuum": 141.1, "the_continuum": -39.6, "zero_point_energy": -9.0, "thermal_enthalpy": -1.1, "minus_T_times_entropy": 50.3}, "the_same_rise_by_the_structures'_B3LYP-D4_kJ_per_mol": 160.5}, "rates": [{"celsius": 25, "barrier_by_ωB97M-V_kJ_per_mol": 141.6, "log10_of_the_rate_per_second_in_pure_water": {"ωB97M-V": -12.0, "PBE0-D3(BJ)": -10.7, "r²SCAN-D4": -9.6, "LC-ωPBE-D3(BJ)": -11.5, "ωB97M-V in C-PCM": -14.5}}, {"celsius": 80, "barrier_by_ωB97M-V_kJ_per_mol": 151.2, "log10_of_the_rate_per_second_in_pure_water": {"ωB97M-V": -9.5, "PBE0-D3(BJ)": -8.4, "r²SCAN-D4": -7.5, "LC-ωPBE-D3(BJ)": -9.0, "ωB97M-V in C-PCM": -11.6}}, {"celsius": 160, "barrier_by_ωB97M-V_kJ_per_mol": 165.3, "log10_of_the_rate_per_second_in_pure_water": {"ωB97M-V": -7.0, "PBE0-D3(BJ)": -6.1, "r²SCAN-D4": -5.3, "LC-ωPBE-D3(BJ)": -6.6, "ωB97M-V in C-PCM": -8.7}}], "another_path": {"mechanism": "associative: the centre takes a new group, and the bond breaks afterwards", "points": ["the reactants' complex", {"point": "saddle 2", "what": "Between the two ends of its descents, Si2–O12 forms, H32 moves from O11 to O9 and H35 moves from O12 to O11.", "unstable_mode_per_cm": "615i", "that_mode_mostly_changes": ["O11–H32", "O9–H32"], "free_energy_at_25_C_kJ_per_mol": {"ωB97M-V": 111.8, "PBE0-D3(BJ)": 102.8, "r²SCAN-D4": 99.6, "LC-ωPBE-D3(BJ)": 109.2, "ωB97M-V in C-PCM": 121.0}, "energy_without_thermal_terms_by_ωB97M-V_kJ_per_mol": 65.2, "centre": "Si2", "centre's_charge": 0.24, "centre's_neighbours": [{"atoms": "Si2–H5", "group": "H, which leaves", "length_ang": 1.606, "bond_order": 0.69, "charge": -0.29}, {"atoms": "Si2–Si1", "group": "SiH₃", "length_ang": 2.343, "bond_order": 0.96, "charge": 0.37, "angle_from_the_leaving_atom": 86}, {"atoms": "Si2–Si3", "group": "SiH₃", "length_ang": 2.343, "bond_order": 0.96, "charge": 0.36, "angle_from_the_leaving_atom": 86}, {"atoms": "Si2–Si4", "group": "SiH₃", "length_ang": 2.341, "bond_order": 0.97, "charge": 0.36, "angle_from_the_leaving_atom": 85}, {"atoms": "Si2–O12", "group": "OH", "length_ang": 1.931, "bond_order": 0.33, "charge": -0.87, "hydrogen_bonds_accepted": 2, "angle_from_the_leaving_atom": 178}], "other_changing_bonds": [{"atoms": "O9–H32", "length_ang": 1.186, "bond_order": 0.45}, {"atoms": "O11–H32", "length_ang": 1.236, "bond_order": 0.4}, {"atoms": "O11–H35", "length_ang": 1.024, "bond_order": 0.66}, {"atoms": "O12–H35", "length_ang": 1.56, "bond_order": 0.18}]}, {"point": "intermediate 1", "what": "an adduct", "molecules": "Si₄H₁₁O⁻ + H₃O⁺ + 5 H₂O", "free_energy_at_25_C_kJ_per_mol": {"ωB97M-V": 109.9, "PBE0-D3(BJ)": 99.9, "r²SCAN-D4": 97.9, "LC-ωPBE-D3(BJ)": 111.3, "ωB97M-V in C-PCM": 114.8}, "energy_without_thermal_terms_by_ωB97M-V_kJ_per_mol": 59.8, "centre": "Si2", "centre's_charge": 0.35, "centre's_neighbours": [{"atoms": "Si2–H5", "group": "H, which leaves", "length_ang": 1.492, "bond_order": 0.88, "charge": -0.16}, {"atoms": "Si2–Si1", "group": "SiH₃", "length_ang": 2.342, "bond_order": 0.96, "charge": 0.34, "angle_from_the_leaving_atom": 122}, {"atoms": "Si2–Si3", "group": "SiH₃", "length_ang": 2.532, "bond_order": 0.73, "charge": 0.14, "angle_from_the_leaving_atom": 86}, {"atoms": "Si2–Si4", "group": "SiH₃", "length_ang": 2.343, "bond_order": 0.96, "charge": 0.34, "angle_from_the_leaving_atom": 121}, {"atoms": "Si2–O8", "group": "OH", "length_ang": 1.905, "bond_order": 0.36, "charge": -0.86, "hydrogen_bonds_accepted": 2, "angle_from_the_leaving_atom": 86}], "imaginary_modes_counted_as_real_per_cm": ["35i"]}, {"point": "saddle 3", "what": "Between the two ends of its descents, Si2–H5 breaks and H31 moves from O10 to H5.", "unstable_mode_per_cm": "69i", "that_mode_mostly_changes": ["Si2–H5", "H5–H31"], "free_energy_at_25_C_kJ_per_mol": {"ωB97M-V": 148.6, "PBE0-D3(BJ)": 133.4, "r²SCAN-D4": 130.8, "LC-ωPBE-D3(BJ)": 144.9, "ωB97M-V in C-PCM": 160.6}, "energy_without_thermal_terms_by_ωB97M-V_kJ_per_mol": 106.2, "centre": "Si2", "centre's_charge": 0.47, "centre's_neighbours": [{"atoms": "Si2–H5", "group": "H, which leaves", "length_ang": 2.394, "bond_order": 0.12, "charge": -0.45}, {"atoms": "Si2–Si1", "group": "SiH₃", "length_ang": 2.345, "bond_order": 0.96, "charge": 0.36, "angle_from_the_leaving_atom": 77}, {"atoms": "Si2–Si3", "group": "SiH₃", "length_ang": 2.362, "bond_order": 0.91, "charge": 0.34, "angle_from_the_leaving_atom": 173}, {"atoms": "Si2–Si4", "group": "SiH₃", "length_ang": 2.341, "bond_order": 0.96, "charge": 0.37, "angle_from_the_leaving_atom": 73}, {"atoms": "Si2–O10", "group": "OH", "length_ang": 1.699, "bond_order": 0.69, "charge": -0.86, "hydrogen_bonds_accepted": 1, "angle_from_the_leaving_atom": 74}], "other_changing_bonds": [{"atoms": "H5–H31", "length_ang": 1.896, "bond_order": 0.03}]}, "the products' complex"], "barrier_at_25_C_kJ_per_mol": {"ωB97M-V": 148.6, "PBE0-D3(BJ)": 133.4, "r²SCAN-D4": 130.8, "LC-ωPBE-D3(BJ)": 144.9, "ωB97M-V in C-PCM": 160.6}}, "net_reaction": {"about": "That bond's reaction with the neutral reagent, between separate molecules in the continuum with no explicit water, each at 1 mol/L but for water, which is pure. Against eight measured equilibria, ωB97M-V's net reactions are 28 kJ/mol (109%) too favourable for the four in which HF replaces a borate's OH, and 6 (47%) off on average for the rest.", "smiles": "O + [SiH3][SiH]([SiH3])[SiH3] >> O[Si]([SiH3])([SiH3])[SiH3] + [H][H]", "free_energy_at_25_C_kJ_per_mol": {"ωB97M-V": -34.3, "PBE0-D3(BJ)": -27.4, "r²SCAN-D4": -38.5, "LC-ωPBE-D3(BJ)": -30.3, "CCSD(T)": -31.4, "ωB97M-V in C-PCM": -41.6}, "energy_without_thermal_terms_by_ωB97M-V_kJ_per_mol": -20.8}, "other_saddles_or_held_points": {"about": "These are the structures' own B3LYP-D4 energies, with no thermal terms, above the reactants' complex. None is on the paths above.", "list": [{"between": ["the products' complex", "an intermediate with the bond broken and a new group on the centre"], "is_a_saddle": true, "energy_kJ_per_mol": 108.5, "changing_bonds_ang": ["H–H 1.11", "O–H 1.14"]}, {"between": ["intermediate 1", "an intermediate with the bond broken and a new group on the centre"], "is_a_saddle": true, "energy_kJ_per_mol": 132.5, "changing_bonds_ang": ["Si–H 2.21"]}]}, "starts_in_the_search": 26363, "series": ["Si–H, with H or SiH₃ on the centre, in which what changes is the number of SiH₃ groups on the centre", "Si–H, with OH or SiH₃ on the centre, in which what changes is the number of SiH₃ groups on the centre", "Si–H, with F or SiH₃ on the centre, in which what changes is the number of SiH₃ groups on the centre", "Si–H, with SiH₃ or GeH₃ on the centre, in which what changes is the number of GeH₃ groups on the centre", "M–H with three M′H₃ groups, in which what changes is the elements M and M′", "Si–H, with SiH₃ or OSiH₃ on the centre, in which what changes is the number of OSiH₃ groups on the centre", "Si(SiH₃)₃–H with each etchant"], "structures_ang": {"the separate cluster": ["Si -0.854 -2.035 -0.219", "Si -0.554 0.232 0.304", "Si -0.176 1.452 -1.663", "Si 1.281 0.477 1.745", "H 0.366 -2.557 -0.890", "H -1.093 -2.835 1.012", "H -2.010 -2.222 -1.136", "H -1.780 0.748 0.977", "H 1.048 0.942 -2.337", "H 0.017 2.896 -1.365", "H -1.322 1.314 -2.602", "H 1.491 1.907 2.096", "H 1.077 -0.292 3.001", "H 2.510 -0.028 1.078"], "the reactants' complex": ["Si -2.911 -0.507 0.953", "Si -0.589 -0.695 1.231", "Si 0.031 0.478 3.166", "Si 0.011 -2.949 1.479", "H 0.105 -0.121 0.052", "O -0.819 3.237 0.302", "O 0.165 -2.368 -2.397", "O 2.519 -1.430 -1.401", "O -0.331 1.981 -2.140", "O 1.839 2.738 0.784", "O 2.284 1.261 -1.492", "O -1.640 -0.340 -2.591", "H -3.425 -1.467 -0.058", "H -3.585 -0.792 2.248", "H -3.276 0.872 0.532", "H -0.559 1.843 3.180", "H 1.510 0.607 3.265", "H -0.457 -0.251 4.367", "H -0.489 -3.766 0.341", "H -0.572 -3.492 2.735", "H 1.490 -3.097 1.544", "H -1.411 2.769 0.910", "H 0.095 3.042 0.623", "H 1.651 -1.805 -1.703", "H -0.259 -3.062 -1.870", "H 2.638 -1.753 -0.495", "H 2.394 0.273 -1.445", "H -2.003 -0.270 -3.487", "H -0.608 2.415 -1.300", "H 2.214 2.303 1.564", "H 2.067 2.154 0.021", "H 3.005 1.580 -2.056", "H 0.606 1.726 -1.977", "H -0.508 -1.641 -2.458", "H -1.182 0.528 -2.427"], "saddle 1": ["Si 0.139 0.495 -2.159", "Si 1.075 -0.315 -0.159", "Si 2.926 -1.646 -0.703", "Si 1.374 0.469 2.044", "H 2.252 1.047 -0.480", "O -2.048 0.738 0.741", "O 0.182 -3.201 2.302", "O -2.456 -2.359 -1.113", "O 1.321 3.254 -0.294", "O -0.274 -1.440 0.174", "O -3.838 0.001 -1.222", "O -0.978 3.133 0.477", "H -0.432 1.865 -2.049", "H 1.233 0.577 -3.169", "H -0.933 -0.356 -2.752", "H 4.082 -1.380 0.201", "H 2.656 -3.113 -0.617", "H 3.397 -1.390 -2.095", "H 2.832 0.440 2.358", "H 0.927 1.872 2.264", "H 0.692 -0.348 3.095", "H -2.744 0.601 0.052", "H -1.344 2.192 0.562", "H -0.487 -3.899 2.382", "H 0.120 -2.707 3.135", "H -2.193 -2.720 -1.973", "H -1.609 -2.040 -0.696", "H 1.855 3.752 0.350", "H 1.758 2.316 -0.369", "H -1.489 -0.067 0.661", "H -0.144 -2.048 0.937", "H -3.381 -0.877 -1.283", "H -3.644 0.443 -2.063", "H 0.213 3.180 0.103", "H -1.041 3.530 1.361"], "the products' complex": ["Si 2.363 -1.337 1.809", "Si 1.806 -0.581 -0.350", "Si 2.380 -2.212 -1.946", "Si 2.919 1.435 -0.810", "H 0.071 4.133 -0.509", "O -1.542 -1.041 2.923", "O -1.061 1.302 1.534", "O -1.067 1.275 -2.373", "O -3.859 -0.982 -0.626", "O 0.164 -0.237 -0.422", "O -3.060 1.634 -0.451", "O -1.527 -2.065 0.339", "H 1.999 -0.316 2.828", "H 3.825 -1.595 1.895", "H 1.641 -2.597 2.133", "H 2.066 -1.742 -3.323", "H 3.836 -2.503 -1.864", "H 1.631 -3.474 -1.702", "H 2.662 2.439 0.256", "H 2.466 1.998 -2.110", "H 4.382 1.180 -0.881", "H -1.324 -0.145 2.576", "H -0.792 -1.286 3.485", "H -0.546 2.054 1.862", "H -0.506 0.880 0.839", "H -0.243 3.441 -0.544", "H -0.531 2.073 -2.496", "H -4.630 -1.125 -0.056", "H -3.643 -0.017 -0.535", "H -0.485 -0.981 -0.180", "H -0.560 0.730 -1.727", "H -2.471 1.632 0.335", "H -2.424 1.608 -1.204", "H -1.541 -1.835 1.298", "H -2.399 -1.744 -0.003"], "saddle 2": ["Si -2.607 -2.612 -2.046", "Si -1.467 -1.666 -0.231", "Si -2.586 -1.295 1.793", "Si 0.873 -1.584 -0.246", "H -1.269 -3.174 0.283", "O 3.396 0.854 1.836", "O 3.470 2.112 -0.569", "O 0.747 0.830 2.693", "O 0.981 2.736 -1.163", "O -0.172 1.094 -2.898", "O -0.533 1.996 0.571", "O -1.638 0.154 -0.857", "H -3.220 -1.673 -3.033", "H -1.680 -3.490 -2.823", "H -3.708 -3.498 -1.565", "H -3.652 -2.317 2.011", "H -1.623 -1.451 2.927", "H -3.231 0.039 1.981", "H 1.379 -1.919 1.118", "H 1.549 -0.320 -0.651", "H 1.392 -2.650 -1.153", "H 2.475 0.842 2.186", "H 3.918 1.311 2.511", "H 3.464 1.640 0.305", "H 3.834 1.472 -1.200", "H 0.423 -0.064 2.893", "H 0.599 1.336 3.508", "H 0.664 2.144 -1.911", "H 1.933 2.476 -0.958", "H 0.392 0.385 -3.243", "H -0.738 0.665 -2.193", "H 0.288 2.400 -0.260", "H -0.072 1.569 1.336", "H -2.561 0.407 -1.018", "H -1.018 1.250 0.065"], "intermediate 1": ["Si 1.518 1.890 1.896", "Si -0.041 0.167 1.602", "Si -1.771 1.635 2.727", "Si -0.264 -1.357 3.368", "H -0.976 0.142 0.439", "O 1.909 0.394 -1.587", "O 1.193 -0.962 -3.797", "O 1.089 -0.943 0.544", "O -2.197 0.463 -2.187", "O -0.266 -2.873 -0.629", "O -0.138 2.185 -1.923", "O -1.029 -1.741 -2.773", "H 1.611 2.240 3.343", "H 2.909 1.604 1.432", "H 1.086 3.129 1.186", "H -1.536 2.212 4.098", "H -2.116 2.850 1.905", "H -3.108 0.956 2.877", "H 0.686 -2.511 3.362", "H -1.634 -1.947 3.379", "H -0.089 -0.662 4.676", "H 2.806 0.723 -1.428", "H 0.657 1.605 -1.816", "H 1.582 -0.482 -3.018", "H 1.801 -1.694 -3.985", "H 1.652 -0.132 -0.769", "H 1.864 -1.285 1.017", "H -2.595 0.399 -1.304", "H -1.520 -0.869 -2.526", "H -0.997 -3.113 -0.038", "H 0.262 -2.167 -0.138", "H 0.025 2.696 -2.730", "H -1.462 1.130 -2.089", "H -0.764 -2.215 -1.889", "H -0.148 -1.466 -3.225"], "saddle 3": ["Si 1.362 -1.294 2.000", "Si 1.870 -0.545 -0.163", "Si 3.050 -2.265 -1.272", "Si 3.195 1.383 -0.087", "H 0.518 1.221 0.722", "O -1.233 1.448 2.429", "O -0.570 2.923 -0.692", "O -2.680 1.585 -1.693", "O -3.184 -0.688 -0.638", "O 0.520 -0.419 -1.187", "O -2.887 -0.585 1.890", "O -1.380 -2.306 -1.494", "H -0.086 -1.618 2.104", "H 1.693 -0.272 3.029", "H 2.110 -2.538 2.354", "H 3.438 -1.894 -2.663", "H 4.307 -2.568 -0.529", "H 2.272 -3.535 -1.357", "H 2.657 2.414 -1.016", "H 4.609 1.129 -0.505", "H 3.243 1.950 1.286", "H -1.641 2.312 2.265", "H -0.500 1.374 1.730", "H 0.071 3.140 -1.387", "H -0.085 2.263 -0.095", "H -1.900 2.087 -1.322", "H -3.437 2.188 -1.624", "H -3.056 -0.645 0.389", "H -2.971 0.239 -1.034", "H -1.481 -2.542 -2.429", "H -0.043 0.301 -0.838", "H -2.283 0.183 2.107", "H -2.401 -1.373 2.183", "H -0.598 -1.696 -1.455", "H -2.499 -1.356 -1.009"]}, "run_times": ["search by a learned potential (OrbMol-v2) plus a model of solvation, 3 runs (35 atoms): 708 to 1,443 s each on 32 vCPUs (AMD EPYC, Intel Xeon).", "convergence of saddles, with the descents to their ends, by B3LYP-D4 in C-PCM water, in PySCF, 12 runs (35 atoms): 526 to 2,359 s each on 16 vCPUs (AMD EPYC, Intel Xeon).", "relaxation of the lowest candidates by B3LYP-D4 in C-PCM water, in PySCF, 5 runs (35 atoms): 586 to 738 s each on 16 vCPUs (AMD EPYC, Intel Xeon).", "vibrations by B3LYP-D4 in C-PCM water, in PySCF, 7 runs (35 atoms): 825 to 2,164 s each on 32 vCPUs (AMD EPYC, Intel Xeon).", "def2-TZVPD single points in PySCF, in four functionals in SMD water, and in ωB97M-V also in C-PCM and a vacuum, 9 runs (35 atoms): 567 to 1,015 s each on 8 vCPUs (AMD EPYC, Intel Xeon).", "search by a learned potential (OrbMol-v2) plus a model of solvation, 3 runs (14 to 21 atoms): 21 to 900 s each on 16 vCPUs (AMD EPYC).", "relaxation of the lowest candidates by B3LYP-D4 in C-PCM water, in PySCF, 5 runs (2 to 21 atoms): 12 to 242 s each on 4 vCPUs (AMD EPYC).", "vibrations by B3LYP-D4 in C-PCM water, in PySCF, 3 runs (14 to 21 atoms): 98 to 243 s each on 16 vCPUs (AMD EPYC).", "search by a learned potential (OrbMol-v2) plus a model of solvation, 2 runs (2 to 3 atoms): 10 to 13 s each on 4 vCPUs (AMD EPYC).", "vibrations by B3LYP-D4 in C-PCM water, in PySCF, 2 runs (2 to 3 atoms): 4 to 7 s each on 4 vCPUs (AMD EPYC).", "def2-TZVPD single points in PySCF, in four functionals in SMD water, and in ωB97M-V also in C-PCM and a vacuum, 5 runs (2 to 21 atoms): 5 to 243 s each on 4 vCPUs (AMD EPYC)."]}